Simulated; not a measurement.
{"formula": "FeUO4", "space_group": "Pca2_1", "property": "altermagnetism and spin splitting", "method": {"name": "r²SCAN+U (U = 2.5 eV on Fe and 1 eV on uranium)", "program": "dft", "known_error": "Its classing of a given order agreed with a second analysis for all 137 antiferromagnets in our tests, so it is as sure as the calculated order and structure."}, "notes": ["The values leave out spin–orbit coupling.", "The remaining notes are on the crystal's structure and ground state.", "A real form can lie above another if it is made at high pressure or temperature. DFT can also misrank two forms, as r²SCAN puts rutile above anatase, and hcp Co above bcc.", "In our tests on oxides, the gap in r²SCAN with a U missed measured ones by 0.5 eV on average, and was about as often too wide as too narrow.", "With spin–orbit coupling a gap in r²SCAN+U is usually too narrow, so it needn't be nearer the real one than the gap without.", "r²SCAN+U can choose the wrong magnetic order, or give one to a crystal that really has none.", "With a U, an order of the d orbitals can distort a crystal far more than it really does."], "caution": "The crystal's structure or ground state is in some doubt; see the notes after the results.", "values": {"is_altermagnet": false, "largest_spin_moment_within_a_sphere_μB": 3.41, "best_other_order_less_best_altermagnet_meV_per_magnetic_atom": -1.7}, "structure": {"cell": {"a": 11.923, "b": 4.888, "c": 5.258}, "sites": [["Fe", "4a", 0.1922, 0.2486, 0], ["U", "4a", 0.0759, 0.75, 0.4927], ["O", "4a", 0.0509, 0.4681, 0.8379], ["O", "4a", 0.0578, 0.0291, 0.1477], ["O", "4a", 0.1843, 0.9921, 0.6598], ["O", "4a", 0.1902, 0.4926, 0.3416]], "relaxed_in": "r²SCAN+U (U = 2.5 eV on Fe and 1 eV on uranium)", "starting_structure": "a measured one from the Crystallography Open Database"}, "ground_state": {"method": "r²SCAN+U", "program": "dft", "energy_above_hull_meV_per_atom": 114, "magnetic_order": "antiferromagnetic"}, "notes_on_the_results": {"notes": ["In the calculated order, spins are parallel out to 2.97 Å, and opposed in all of the Fe–Fe pairs at 4.89 Å and in none at 5.26 Å. The real crystal's pattern can be another.", "It isn't an altermagnet, since a translation takes one spin's atoms to the other's, which makes the two spins' bands the same at every k-point. Of the orders that were searched, the best altermagnet lies 1.7 meV per Fe higher.", "The remaining notes are on the crystal's structure and ground state.", "The crystal's relaxation began in space group Pbcn with 24 atoms in the primitive cell, and didn't keep that symmetry.", "Another structure of this formula, a measured one (COD 1008066) in space group Pbcn, lies 111 meV per atom below the crystal.", "The ground state's band edges weren't searched for again with spin–orbit coupling, so its gap with that may be too wide."]}}